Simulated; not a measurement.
{"formula": "CsLiF2", "space_group": "C2/c", "property": "relaxed structure and formation energy", "method": {"name": "r²SCAN", "program": "dft", "known_error": "On oxides and halides in our tests, it missed measured formation enthalpies by 0.07 eV per atom and volumes by 1% on average. Its competing phases and elements may have used any of our builds. Put on one zero, their energies agreed within 0.13 meV per atom in nine of ten, but about one magnetic run in fifty ended in another state."}, "notes": ["The hull is built from a list of measured and predicted phases of these elements, in the same method. Most of those were relaxed by a learned potential and then loosely by DFT, which in a few left the potential's cell as it was.", "A label such as F1 counts that element's sites, in the structure's order.", "The formation energy is relative to bcc Cs, bcc Li and F₂ molecules.", "Our list of phases has no other structure of this formula, so none was compared.", "The gap of a halide in r²SCAN is typically 25 to 35% too narrow, by our tests."], "values": {"formation_energy_eV_per_atom": -3.019, "energy_above_hull_meV_per_atom": 0, "cohesive_energy_eV_per_atom": 4.02, "band_gap_eV": 7.4, "gap_is_direct": false, "least_direct_gap_eV": 7.43, "density_g_per_cm3": 4.17, "volume_Å3_per_atom": 17.69, "magnetic_order": "none", "dimensions_of_bonding": 3, "is_polar": false, "nearest_neighbours_Å": {"Li–F": 1.83, "Cs–F": 2.95}, "neighbours": {"Cs": "8 F at 2.95 to 3.34 Å [2 more F at 3.84 to 3.86 Å]", "Li": "4 F at 1.83 to 1.89 Å [LiF₄ tetrahedron, angles 95 to 117°]", "F1": "2 Li at 1.83 Å (164° apart) and 4 Cs (2 at 3.11 and 2 at 3.34 Å)", "F2": "2 Li at 1.84 Å (132° apart) and 4 Cs (2 at 3.08 and 2 at 3.32 Å)", "F3": "2 Li at 1.87 and 1.89 Å (85° apart) and 4 Cs at 2.95 to 3.13 Å"}, "shortest_distances_of_other_pairs_Å": {"Li–Li": 2.53, "Cs–Li": 3.39, "Cs–Cs": 3.81}, "lowest_mixture_of_other_formulas": [{"formula": "CsF", "space_group": "Fm-3m", "share_of_atoms": 0.5, "formation_energy_eV_per_atom": -2.856, "structure_is_from": "the Materials Project"}, {"formula": "LiF", "space_group": "Fm-3m", "share_of_atoms": 0.5, "formation_energy_eV_per_atom": -3.171, "structure_is_from": "the Materials Project"}], "energy_above_that_mixture_meV_per_atom": -5}, "measured": ["Measured at an unlisted temperature: a = 6.010 Å, b = 11.640 Å, c = 8.180 Å and β = 90.81° (Burns and Busing, Inorganic Chemistry 4, 1510, 1965; COD 4343820). The relaxed volume is 1.1% smaller. In the measured cell, the relaxed fractional coordinates put every atom within 0.18 Å of its measured place.", "Measured: volume 17.88 Å³/atom (diffraction)."], "structure": {"cell": {"a": 5.999, "b": 11.65, "c": 8.116, "beta": 93.58}, "sites": [["Cs", "8f", 0.239, 0.0919, 0.4305], ["Li", "8f", 0.2466, 0.2005, 0.8613], ["F", "4e", 0, 0.3219, 0.25], ["F", "4e", 0, 0.8637, 0.25], ["F", "8f", 0.2264, 0.356, 0.9231]], "relaxed_in": "r²SCAN", "before_relaxation": {"source": "a measured one from the Crystallography Open Database", "space_group": "C2/c", "cell": {"a": 6.01, "b": 11.64, "c": 8.18, "beta": 90.81}, "sites": [["Cs", "8f", 0.2472, 0.0911, 0.4275], ["Li", "8f", 0.25, 0.209, 0.862], ["F", "4e", 0, 0.337, 0.25], ["F", "4e", 0, 0.849, 0.25], ["F", "8f", 0.244, 0.357, 0.923]]}}, "notes_on_the_results": {"notes": ["DFT reaches this structure both by itself and after a learned potential has taken the relaxation's first steps. No distortion of lower symmetry was looked for, except any that an order of spins or orbitals brings, so the crystal may be unstable against one.", "Through its 4 F, Li shares an edge with 1 Li, and corners with 2 Li (Li–F–Li 132 to 164°). That count leaves out Cs.", "The relaxed crystal is itself among the listed phases, one from the Materials Project, and the Materials Project or the COD lists a sample in its space group.", "No moments survive from a start with parallel spins.", "The band gap is indirect, from a point near k = (0.21, 0.88, 0.04) to Γ. The least direct gap lies at Γ. Here k is in the reciprocal axes of the conventional cell."]}, "run_times": {"relaxation_and_ground_state": ["r²SCAN single point, 2 runs (16 atoms, 45 k-points, spin-polarised): 18 s each on 4 vCPUs (AMD EPYC).", "r²SCAN single point (16 atoms, 160 k-points): 8 s on 16 vCPUs (AMD EPYC).", "r²SCAN relaxation (16 atoms, 45 k-points, 5 steps): 6 s on 16 vCPUs (AMD EPYC).", "r²SCAN relaxation (16 atoms, 24 k-points, 5 steps): 15 s on 4 vCPUs (AMD EPYC).", "r²SCAN single point with band energies (16 atoms, 45 k-points, bands at 65 k-points): 6 s on 16 vCPUs (AMD EPYC).", "r²SCAN single point with band energies, 2 runs (16 atoms, 45 k-points): 13 s (bands at 15 k-points) and 15 s (bands at 26 k-points) on 4 vCPUs (AMD EPYC).", "Together these used 11 vCPU-minutes."]}}